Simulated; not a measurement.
{"formula": "SrSc2F8", "space_group": "C2/m", "property": "point defect", "of": {"defect": "S on F's site", "site": ["F", "4g", 0, 0.2593, 0]}, "method": {"name": "r²SCAN supercell at one k-point, searched from several starting structures in PBEsol, relaxed in VASP, given its energies by single points in our DFT code, corrected for its size, and set against HSE06's band edges", "program": "VASP 6.6.1 for the supercells' structures, with our DFT code for their energies, our DFT code for the band edges and the permittivity, and pydefect 0.10.1 for the correction", "known_error": "Twenty-four acceptors' levels were 0.26 eV from measured ones on average, and mostly too deep; formation energies were 0.5 eV off for Schottky and Frenkel pairs, nearly all in halides, and a like calculation of neutral oxygen vacancies was 0.8 eV off. All those tests but the oxygen vacancies' had VASP's energies for the supercells, and not our DFT code's. The cells weren't relaxed again in our DFT code, which would usually change the energies only slightly. A capture's relaxation and emission peak are more sensitive to that."}, "notes": ["The remaining notes are on the crystal's structure and ground state.", "The gap of a halide in r²SCAN is typically 25 to 35% too narrow, by our tests."], "caution": "Some of these results are doubtful; see the notes after them.", "values": {"host_band_gap_eV": 8.1, "stable_charges": [3, 1, 0, -1], "further_charges_may_be_stable": true, "transition_levels": [{"charges": "+3/+1", "above_valence_band_eV": 3.12, "below_conduction_band_eV": 4.98}, {"charges": "+1/0", "above_valence_band_eV": 3.66, "below_conduction_band_eV": 4.44}, {"charges": "0/-1", "above_valence_band_eV": 4.38, "below_conduction_band_eV": 3.73}], "formation_energy_with_fermi_level_at_valence_band_top_eV": {"+3": null, "+2": -3.14, "+1": null, "0": 3.35, "-1": 7.73}, "formation_energy_with_fermi_level_in_mid_gap_eV": 3.35, "growth_for_these_energies": {"favours_the_defect": "most", "chemical_potentials_from_elements_at_0_K_eV": {"S": 0.0, "F": -3.84}, "in_equilibrium_with": ["the phases into which the crystal would decompose, in its place", "elemental S", "solid ScF₃ from the Materials Project", "solid Sr₂ScF₇ from the Materials Project", "solid SrSc₂S₄ from the Materials Project"]}, "unpaired_electrons": {"+3": null, "+1": null, "0": 1, "-1": 0}, "capture_of_a_carrier": {"charge_before": -1, "captures": "hole", "zero_phonon_line_eV": 4.37, "relaxation_energy_eV": null, "mean_phonon_energy_meV": null, "huang_rhys_factor": null, "classical_barrier_to_nonradiative_capture_eV": null, "emission_peak_if_radiative_eV": null, "emission_width_at_300_K_eV": null}}, "structure": {"cell": {"a": 6.547, "b": 9.784, "c": 4.026, "beta": 100.07}, "sites": [["Sr", "2a", 0, 0, 0], ["Sc", "4h", 0, 0.3237, 0.5], ["F", "4g", 0, 0.2593, 0], ["F", "4i", 0.3928, 0, 0.2216], ["F", "8j", 0.1894, 0.1388, 0.5674]], "relaxed_in": "r²SCAN", "starting_structure": "a calculated one from the Alexandria database"}, "ground_state": {"method": "r²SCAN", "program": "our DFT code", "energy_above_hull_meV_per_atom": 13, "magnetic_order": "none"}, "notes_on_the_results": {"notes": ["Charges from +3 to −1 were calculated, in a supercell of 66 atoms whose images lie 9.5 Å apart. There, at one mean-value k-point, away from Γ, VASP relaxed 18 defect structures with PBEsol, and then, with r²SCAN, the best at each charge that the defect held. A relaxation stops, often at its first step in the second functional, once it is predicted to gain under 4 meV more in the first or 8 meV in the second, and that gain is counted. One that runs out of steps may have up to 50 meV left. The size correction (after Kumagai and Oba) uses a static permittivity of 10.9 to 13.7 by axis. Of three sites it is on the one that is lowest at a charge of −1, by 0.01 and 0.08 eV in PBEsol. Its other charges were started only there, and on another site its levels may differ.", "Aligned by the mean electrostatic potential, HSE06's valence-band top lies 1.06 eV below r²SCAN's, and its conduction-band bottom 0.77 eV above r²SCAN's, whose gap is 6.28 eV with the supercell's settings. Unless it is said below, a deep level stays put while those edges move, so its depth changes by that edge's shift.", "The formation energies and levels are from single points in our DFT code with r²SCAN, at the same k-point, on the structures that VASP relaxed: the perfect cell's and the defect's at charges of +3, +2, +1, 0 and −1. The elements' energies are our DFT code's too, as the chemical potentials are. The structures, the spins, the orbitals that decide which states count and the relaxation that follows a capture are VASP's. So are r²SCAN's own gap and band edges above, and the energy by which the perfect crystal traps a carrier, which therefore compares only roughly with the energies here.", "The level (+3/+1) takes more than one electron at once (negative U), and there the charge +2 lies 0.29 eV higher.", "At a charge of −1, it has 2 Sc at 2.37 Å, 4 F at 2.65 to 2.80 Å and 1 Sr at 2.70 Å, where F had 2 Sc at 2.11 Å, 1 Sr at 2.54 Å and 4 F at 2.59 to 2.68 Å, and lies 0.5 Å off the site. At a charge of 0, with one unpaired electron and 77% of the atoms' spin on one S, it has 2 Sc at 2.42 Å, 8 F at 2.72 to 2.83 Å and 1 Sr at 2.74 Å, where F had 2 Sc at 2.11 Å, 1 Sr at 2.54 Å and 8 F at 2.59 to 2.68 Å. At a charge of +1, it has 1 F at 1.77 Å, where F had 2 Sc at 2.11 Å and 1 Sr at 2.54 Å (of which 1 Sr is now 2.82 Å away and 2 Sc are now 2.44 to 2.50 Å away), and lies 0.4 Å off the site. At a charge of +3, it has 3 F at 1.64 to 1.83 Å, where F had 2 Sc at 2.11 Å and 1 Sr at 2.54 Å (of which 1 Sr is now 3.26 Å away and 2 Sc are now 2.66 to 2.90 Å away), and lies 0.9 Å off the site, and one Sc atom has moved 1.2 Å away from the defect's site.", "These energies put the crystal 13 meV per atom above its competing phases of other formulas, which is within the functional's error, so it is taken as level with them, which narrows the chemical potentials' range or fixes them.", "At a charge of −1 the defect can capture a hole from the valence-band top, which frees 4.37 eV. The energy that the atoms then give to phonons is too sensitive to the small forces that were left on the initial structure, so it isn't given, and nor is what follows from it. Any error in HSE06's gap passes into these energies. The hole is taken from its band's edge, though by this method it first traps itself in this crystal, by 1.87 eV, which would lower the zero-phonon line by as much.", "F₂ is taken as no richer than at 1000 K and 1 bar, and all else is at 0 K. With the Fermi level near enough to the valence-band top, or less than 0.38 eV below the conduction-band bottom, its energy is below zero, so it would form until it had pushed the Fermi level back.", "The size correction reaches 2.0 eV, so the energy at a charge of +3 is less sure. No charge more positive than +3 was calculated, though it may reach one, so a level may be missing, and the formation energy too high. Only the nearest neighbours are listed, so longer bonds may be left out. HSE06 often makes so wide a gap too narrow, by a few tenths of an eV or, in the widest, by over 2 eV, so levels may lie further from one edge or both than is given, and one just inside the true gap may be missed. The edges' error also passes into the formation energies of charged states, and of those with a shallow or localised carrier.", "With two or more holes, this defect may have a lower structure than the search found, since the atoms around it can then bond or move in more ways than were tried. So the values that this is likeliest to change aren't given, and the others are for the structures that were found."]}, "run_times": {"this_property": ["Our DFT code, r²SCAN single point (11 atoms, 80 k-points): 13 s on 4 vCPUs (Intel Xeon).", "Our DFT code, HSE06 single point with band energies (11 atoms, 45 k-points, bands at 3 k-points): 24 s on 16 vCPUs (AMD EPYC).", "Our DFT code, r²SCAN single point with band energies (11 atoms, 175 k-points, bands at 4 k-points): 20 s on 4 vCPUs (Intel Xeon).", "Our DFT code, r²SCAN DFPT Γ-point phonons, permittivity and Born charges with their ground state (11 atoms, 80 k-points, further k-points of its own for the field's response): 18 s on 16 vCPUs (AMD EPYC).", "pydefect, finite-size charge corrections, 19 runs: 2 to 3 s each on 4 vCPUs (AMD EPYC), summing to 45 s.", "Our DFT code, r²SCAN single point, 6 runs (66 atoms, 1 k-point): from 21 s (charged cell) to 37 s (spin-polarised) on 4 vCPUs (Intel Xeon), summing to 2.6 min.", "Its runs, timed or not, include those on the perfect crystal, and any on an element, but not those behind its hull of competing phases."]}}